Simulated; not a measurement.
{"material": "amorphous SiO₂/largely crystalline HfO₂ with an oxide layer of 75% Zr and 25% Sr", "family": "dipole layers between amorphous silica and largely crystalline hafnia", "design": {"dopant": "Sr", "codopant": "Zr", "share": 75}, "added_cations_1e14_per_cm2": {"Sr": 1.81, "Zr": 5.44}, "method": "Learned potentials made this structure. NEP89 quenched the two films, and PET-MAD relaxed them, and then, with every mass set to 25 u, melted the middle of the stack at 5000 K, held it at 3200 K for 4.5 ps, cooled it to 1400 K in 9 ps and then to 100 K, and relaxed it. r²SCAN at 500 eV (PAW, Γ point, dipole correction) then relaxed it for up to 12 steps, towards 0.12 eV/Å. Atoms tagged 0 stayed where the potentials put them, and those tagged 2 moved as one body. The undoped stacks' and crystalline oxides' values were calculated beforehand in the DFT code, with the same PAW files. A threshold shift is the vacuum step of a blank, which is the same stack with a layer of HfO₂, less this stack's.", "check_against_measurements": "This method missed its check: for six elements, differences between mean shifts were 0.32 V off, where 0.25 was allowed and predicting no change gives 0.44. That supports a large change's direction, and not its size. The other quantities are unchecked. Measured with Sr alone, in other stacks: the most negative of five caps of unknown dose (Kirsch et al., Applied Physics Letters, 2008), whose shifts were 0.25 to 0.6 V in size (Sivasubramani et al., VLSI Symposium 2007). No measured shift was compared for Zr.", "limits": "There is no silicon channel, gate metal or fixed charge, and the layer was put at the interface by hand. The potentials have no explicit long-range electrostatics. PET-MAD's energies favour large dipoles more than r²SCAN's do, so it probably exaggerates differences between layers. The slab's free faces can set its gap. The melt's height is fixed by an assumed volume for each oxide, which the added thickness mostly repeats.", "note": "This is one small glass. Its step scatters from glass to glass by 0.6 to 1.2 V, depending on the layer, so only the mean of many is a prediction. A state's shares are as the DFT code divides it among the atoms, and another division would give other shares.", "zero_of_the_shifts": "The blank only adds HfO₂ to HfO₂, which should shift nothing, yet its vacuum step lies 0.26 ± 0.05 V from that of the stack with no layer, for an unknown cause. So the zero of these shifts is unsure by about that much, and those from the blank were mostly more negative than the measured ones.", "threshold_shift_of_all_cells_V": {"mean": -0.429, "standard_error": 0.064, "cells": 127, "mean_from_the_stack_with_no_layer": -0.161}, "r2SCAN": {"vacuum_step_hafnia_less_silica_eV": -0.996, "slab_gap_eV": 4.45, "highest_filled_state_shares": {"O": 0.95, "Si": 0.0, "Hf": 0.05, "Zr": 0.0, "Sr": 0.0}, "lowest_empty_state_shares": {"O": 0.46, "Si": 0.02, "Hf": 0.21, "Zr": 0.29, "Sr": 0.01}, "threshold_shift_V": -0.549, "largest_force_left_eV_per_angstrom": 0.111, "dopants": {"Sr": {"effective_coordination_number": 6.0, "oxygen_bond_angstrom": 2.591, "share_of_its_oxygens_on_Si": 0.27, "share_of_its_oxygens_on_Hf": 0.55}, "Zr": {"effective_coordination_number": 4.61, "oxygen_bond_angstrom": 2.033, "share_of_its_oxygens_on_Si": 0.29, "share_of_its_oxygens_on_Hf": 0.43}}, "Si_O_Si_bridges": 45, "oxygens_on_one_Si": 6, "O_O_bonds": 0}, "structure_from_the_learned_potentials": {"cell_angstrom": [10.5, 10.5, 29.0], "elements": "O Si Si Si O O O Si O O O O O O O Si O O Si Si O O Si O O Si O O Si O Si O Si O Si O O O Si O O O O O Si Si O O O Si O O O O Si O O Si O O O O O Si O Si O Si Si Si O O O O O Hf O Hf O O Hf Hf Hf Hf Hf O O O Hf O O O O Hf O Hf O O O O O O O O O O O O O Hf O Hf Hf O Hf Hf O O O O Hf Hf O O O Hf O O Hf O Hf Hf Hf O O O Hf O O O O Hf O O Zr O O O Zr Zr Zr O O Zr O Zr O O O O O O O Sr O Sr", "tags": "1110101001101010110001001000111010000111111011110110101010000101001110101111211111112121212222212212122212221221222111112111222111222211221221211111111111111111111111", "positions_angstrom": [[1.144, 9.71, 13.748], [6.469, 8.475, 10.237], [1.613, 6.12, 11.683], [6.634, 8.382, 7.324], [5.48, 0.392, 12.448], [3.826, 2.789, 8.639], [7.51, 2.597, 12.721], [9.465, 2.589, 8.091], [0.504, 2.255, 7.628], [7.676, 7.025, 13.208], [0.932, 6.014, 10.209], [0.215, 10.23, 7.585], [6.628, 6.892, 10.132], [9.564, 5.928, 5.904], [4.984, 8.79, 10.75], [0.152, 10.073, 5.95], [0.472, 3.009, 11.527], [6.961, 4.665, 11.321], [8.408, 1.641, 5.655], [4.251, 2.934, 7.099], [5.741, 6.997, 7.326], [2.546, 4.636, 15.523], [5.97, 5.375, 7.246], [7.142, 5.053, 6.183], [5.01, 3.672, 12.794], [5.689, 0.572, 5.917], [8.088, 7.968, 6.78], [10.138, 7.206, 8.215], [0.007, 1.69, 10.729], [0.691, 5.315, 12.788], [7.224, 5.421, 9.947], [8.391, 1.663, 7.29], [4.292, 2.184, 10.043], [6.766, 9.087, 8.766], [2.854, 0.858, 5.962], [1.548, 0.157, 5.29], [4.211, 0.313, 5.247], [1.154, 0.963, 9.823], [9.972, 6.591, 9.736], [2.365, 3.307, 13.349], [5.799, 2.529, 10.54], [9.353, 8.889, 13.178], [3.248, 2.901, 11.03], [4.683, 4.481, 6.8], [2.315, 8.704, 13.145], [3.488, 3.859, 12.28], [4.809, 2.773, 16.843], [9.361, 2.199, 9.682], [3.076, 2.492, 6.037], [6.341, 3.298, 11.871], [8.815, 5.467, 9.714], [6.43, 4.784, 8.682], [9.481, 7.509, 10.995], [9.149, 4.119, 7.695], [8.453, 8.002, 12.184], [2.651, 0.53, 7.573], [3.069, 5.379, 11.835], [9.586, 7.378, 6.681], [9.504, 0.503, 5.256], [8.792, 3.213, 5.256], [6.974, 1.133, 5.066], [4.093, 0.596, 10.169], [6.045, 9.573, 6.411], [4.466, 10.157, 11.434], [5.433, 1.809, 6.953], [8.686, 4.574, 6.201], [10.094, 0.615, 11.88], [10.178, 10.246, 13.242], [0.808, 3.687, 12.949], [1.196, 0.878, 8.206], [9.581, 0.561, 14.504], [10.424, 8.464, 5.784], [10.086, 2.857, 18.374], [6.707, 8.03, 18.352], [1.417, 2.845, 20.281], [8.45, 6.866, 18.398], [10.172, 1.415, 22.119], [3.108, 4.262, 19.715], [4.943, 8.08, 20.25], [8.424, 2.843, 20.329], [5.07, 1.524, 18.57], [10.172, 4.262, 19.799], [10.161, 9.454, 19.834], [6.702, 9.424, 19.822], [6.672, 5.194, 23.507], [1.441, 5.386, 20.0], [4.923, 9.146, 23.872], [4.871, 2.824, 20.118], [4.923, 7.778, 22.401], [3.16, 5.765, 18.075], [3.167, 3.944, 21.921], [6.671, 6.662, 22.113], [10.175, 3.943, 21.924], [10.171, 5.193, 23.51], [3.169, 1.414, 22.116], [8.467, 1.534, 18.766], [4.918, 3.897, 23.872], [1.424, 9.143, 23.873], [6.088, 5.224, 15.046], [10.17, 6.662, 22.117], [5.002, 0.081, 20.078], [1.423, 3.896, 23.884], [1.42, 1.086, 23.934], [8.421, 1.089, 23.933], [3.163, 8.238, 18.342], [8.418, 6.341, 23.931], [6.678, 3.942, 21.924], [4.922, 1.087, 23.926], [4.949, 7.085, 16.444], [4.922, 2.528, 22.4], [6.679, 9.191, 21.918], [1.33, 1.626, 18.544], [1.421, 7.778, 22.399], [1.42, 6.339, 23.931], [8.422, 7.78, 22.399], [1.408, 6.901, 18.57], [1.396, 0.092, 19.952], [6.756, 0.379, 18.262], [8.437, 0.106, 20.176], [10.06, 0.333, 18.19], [10.171, 10.44, 23.504], [3.207, 9.581, 19.815], [1.396, 1.52, 16.481], [6.888, 2.876, 18.332], [3.173, 6.663, 22.117], [6.674, 10.443, 23.503], [10.174, 9.192, 21.917], [8.412, 3.628, 15.907], [6.669, 4.271, 19.809], [8.463, 8.055, 20.217], [1.421, 2.53, 22.408], [8.423, 2.532, 22.406], [3.17, 10.439, 23.503], [8.426, 3.897, 23.883], [6.758, 1.731, 15.244], [6.139, 9.06, 14.884], [3.17, 5.192, 23.508], [6.675, 1.414, 22.114], [2.651, 3.166, 18.092], [4.923, 6.34, 23.934], [8.425, 9.146, 23.874], [4.922, 6.91, 18.515], [3.171, 9.191, 21.916], [4.91, 5.356, 19.917], [6.767, 7.153, 15.092], [8.374, 5.376, 19.885], [3.016, 7.871, 14.313], [10.332, 3.306, 14.129], [5.512, 0.363, 14.443], [6.484, 3.902, 16.419], [2.928, 2.644, 15.956], [3.199, 9.758, 12.334], [1.365, 7.158, 16.472], [3.127, 6.493, 15.845], [7.478, 9.022, 11.368], [8.519, 2.3, 14.407], [1.68, 7.669, 12.075], [6.595, 5.413, 17.973], [3.791, 1.082, 14.979], [1.368, 8.085, 20.258], [10.211, 5.632, 18.175], [10.151, 8.182, 18.251], [8.343, 6.921, 16.293], [0.523, 9.632, 16.242], [3.271, 0.612, 18.326], [10.252, 5.278, 15.73]]}, "structure_after_r2SCAN": {"cell_angstrom": [10.5, 10.5, 29.0], "elements": "O Si Si Si O O O Si O O O O O O O Si O O Si Si O O Si O O Si O O Si O Si O Si O Si O O O Si O O O O O Si Si O O O Si O O O O Si O O Si O O O O O Si O Si O Si Si Si O O O O O Hf O Hf O O Hf Hf Hf Hf Hf O O O Hf O O O O Hf O Hf O O O O O O O O O O O O O Hf O Hf Hf O Hf Hf O O O O Hf Hf O O O Hf O O Hf O Hf Hf Hf O O O Hf O O O O Hf O O Zr O O O Zr Zr Zr O O Zr O Zr O O O O O O O Sr O Sr", "tags": "1110101001101010110001001000111010000111111011110110101010000101001110101111211111112121212222212212122212221221222111112111222111222211221221211111111111111111111111", "positions_angstrom": [[1.071, 9.826, 13.744], [6.422, 8.52, 10.243], [1.571, 6.208, 11.67], [6.634, 8.382, 7.324], [5.355, 0.528, 12.451], [3.826, 2.789, 8.639], [7.43, 2.663, 12.772], [9.465, 2.589, 8.091], [0.504, 2.255, 7.628], [7.581, 7.164, 13.2], [0.893, 6.075, 10.203], [0.215, 10.23, 7.585], [6.545, 6.926, 10.15], [9.564, 5.928, 5.904], [4.952, 8.857, 10.788], [0.152, 10.073, 5.95], [0.454, 3.04, 11.578], [6.935, 4.722, 11.338], [8.408, 1.641, 5.655], [4.251, 2.934, 7.099], [5.741, 6.997, 7.326], [2.336, 4.978, 15.509], [5.97, 5.375, 7.246], [7.142, 5.053, 6.183], [4.955, 3.754, 12.798], [5.689, 0.572, 5.917], [8.088, 7.968, 6.78], [10.138, 7.206, 8.215], [0.004, 1.738, 10.732], [0.629, 5.414, 12.753], [7.178, 5.47, 9.955], [8.391, 1.663, 7.29], [4.265, 2.232, 10.062], [6.766, 9.087, 8.766], [2.854, 0.858, 5.962], [1.548, 0.157, 5.29], [4.211, 0.313, 5.247], [1.155, 1.01, 9.823], [9.932, 6.637, 9.741], [2.315, 3.449, 13.386], [5.764, 2.594, 10.561], [9.298, 8.983, 13.173], [3.212, 2.942, 11.052], [4.683, 4.481, 6.8], [2.236, 8.842, 13.092], [3.433, 3.941, 12.278], [4.709, 3.194, 16.783], [9.364, 2.247, 9.684], [3.076, 2.492, 6.037], [6.289, 3.369, 11.887], [8.764, 5.528, 9.702], [6.43, 4.784, 8.682], [9.428, 7.567, 10.988], [9.149, 4.119, 7.695], [8.405, 8.094, 12.172], [2.651, 0.53, 7.573], [3.022, 5.452, 11.802], [9.586, 7.378, 6.681], [9.504, 0.503, 5.256], [8.792, 3.213, 5.256], [6.974, 1.133, 5.066], [4.083, 0.644, 10.123], [6.045, 9.573, 6.411], [4.402, 10.239, 11.424], [5.433, 1.809, 6.953], [8.686, 4.574, 6.201], [10.042, 0.645, 11.833], [10.099, 10.351, 13.234], [0.742, 3.797, 12.974], [1.196, 0.878, 8.206], [9.513, 0.727, 14.464], [10.424, 8.464, 5.784], [9.946, 3.366, 18.364], [6.567, 8.513, 18.348], [1.266, 3.389, 20.261], [8.315, 7.362, 18.37], [10.018, 1.994, 22.108], [2.969, 4.776, 19.696], [4.787, 8.626, 20.224], [8.281, 3.387, 20.308], [4.913, 2.026, 18.58], [10.02, 4.782, 19.787], [10.01, 9.965, 19.809], [6.554, 9.938, 19.803], [6.518, 5.774, 23.496], [1.297, 5.91, 19.978], [4.769, 9.726, 23.86], [4.718, 3.36, 20.112], [4.769, 8.358, 22.39], [3.022, 6.228, 18.058], [3.013, 4.523, 21.91], [6.517, 7.241, 22.102], [10.021, 4.523, 21.913], [10.017, 5.772, 23.499], [3.015, 1.994, 22.105], [8.321, 2.034, 18.761], [4.765, 4.476, 23.861], [1.27, 9.722, 23.862], [5.81, 5.581, 15.05], [10.016, 7.242, 22.106], [4.85, 0.614, 20.079], [1.27, 4.475, 23.873], [1.267, 1.665, 23.923], [8.267, 1.668, 23.922], [2.999, 8.725, 18.328], [8.264, 6.92, 23.92], [6.524, 4.521, 21.913], [4.768, 1.666, 23.915], [4.813, 7.518, 16.447], [4.768, 3.107, 22.389], [6.525, 9.77, 21.907], [1.183, 2.139, 18.551], [1.267, 8.357, 22.387], [1.266, 6.919, 23.92], [8.268, 8.359, 22.388], [1.262, 7.398, 18.55], [1.247, 0.62, 19.94], [6.602, 0.871, 18.264], [8.294, 0.642, 20.176], [9.91, 0.831, 18.173], [10.018, 11.019, 23.493], [3.06, 10.09, 19.795], [1.251, 1.981, 16.482], [6.726, 3.356, 18.346], [3.019, 7.243, 22.106], [6.52, 11.022, 23.492], [10.02, 9.771, 21.906], [8.263, 3.985, 15.835], [6.516, 4.79, 19.798], [8.324, 8.6, 20.194], [1.267, 3.11, 22.396], [8.27, 3.111, 22.394], [3.017, 11.018, 23.492], [8.273, 4.477, 23.871], [6.702, 1.939, 15.319], [6.063, 9.371, 14.848], [3.016, 5.771, 23.497], [6.521, 1.993, 22.102], [2.579, 3.61, 18.086], [4.769, 6.919, 23.923], [8.271, 9.725, 23.863], [4.778, 7.414, 18.499], [3.017, 9.77, 21.905], [4.763, 5.89, 19.921], [6.619, 7.468, 15.054], [8.217, 5.913, 19.862], [3.014, 8.053, 14.236], [10.252, 3.48, 14.161], [5.41, 0.663, 14.45], [6.37, 4.331, 16.433], [2.823, 3.013, 15.929], [3.057, 9.902, 12.227], [1.27, 7.568, 16.433], [3.022, 6.806, 15.857], [7.448, 9.105, 11.333], [8.43, 2.493, 14.476], [1.616, 7.76, 12.058], [6.428, 5.866, 17.957], [3.698, 1.376, 15.039], [1.212, 8.617, 20.234], [10.067, 6.114, 18.155], [10.018, 8.67, 18.214], [8.174, 7.259, 16.276], [0.553, 10.086, 16.262], [3.128, 1.078, 18.296], [10.147, 5.606, 15.725]]}, "run_times": ["melt and quench of 2 cells with the learned potential PET-MAD, 64 runs (166 atoms): 2,000 to 5,212 s each on 4 vCPUs (AMD EPYC, Intel Xeon).", "r²SCAN relaxation, 128 runs (166 atoms): 101 to 847 s each on 16 vCPUs (AMD EPYC, Intel Xeon).", "HSE06 single point, 4 runs (166 atoms): 490 to 643 s each on 16 vCPUs (AMD EPYC)."]}